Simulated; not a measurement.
{"formula": "RbNaLiBi", "space_group": "R3m", "property": "relaxed structure and formation energy", "method": {"name": "r²SCAN+rVV10", "program": "dft"}, "notes": ["A learned potential took the relaxation's first steps, and DFT finished it. No distortion of lower symmetry was looked for, except any that an order of spins or orbitals brings, so the crystal may be unstable against one.", "The values with spin–orbit coupling rest on a further run, with no atom moved. All the others leave it out. The states at the Fermi level that it has with the coupling are averaged over about 0.1 eV.", "The hull is built from a list of measured and predicted phases of these elements, in the same method. Most of those were relaxed by a learned potential and then loosely by DFT, which in a few left the potential's cell as it was.", "Without spin–orbit coupling, which lowers free atoms of Tl, Pb, Bi and Po, the cohesive energy is too high.", "The formation energy is relative to bcc Rb, bcc Na, bcc Li and rhombohedral Bi.", "Our list of phases has no other structure of this formula, so none was compared.", "Without spin–orbit coupling, the gap in r²SCAN+rVV10 of a compound of Pb, Bi or Po can be far wider than the real one, as it is in PbTe and Bi₂Te₃."], "caution": "Some of these results are doubtful; see the notes after them.", "structure": {"cell": {"a": 5.139, "c": 19.258}, "sites": [["Rb", "3a", 0, 0, 0], ["Na", "3a", 0, 0, 0.1849], ["Li", "3a", 0, 0, 0.4663], ["Bi", "3a", 0, 0, 0.7968]], "relaxed_in": "r²SCAN+rVV10", "before_relaxation": {"source": "a calculated one from the Alexandria database", "space_group": "R3m", "cell": {"a": 5.197, "c": 19.668}, "sites": [["Rb", "3a", 0, 0, 0], ["Na", "3a", 0, 0, 0.1851], ["Li", "3a", 0, 0, 0.4667], ["Bi", "3a", 0, 0, 0.7971]]}}, "values": {"formation_energy_eV_per_atom": -0.497, "energy_above_hull_meV_per_atom": 56, "cohesive_energy_eV_per_atom": 2.03, "band_gap_eV": 0.09, "gap_is_direct": false, "least_direct_gap_eV": 0.14, "density_g_per_cm3": 3.67, "volume_Å3_per_atom": 36.71, "magnetic_order": "none", "formation_energy_with_spin_orbit_eV_per_atom": -0.489, "band_gap_with_spin_orbit_eV": 0.0, "states_at_fermi_level_with_spin_orbit_per_eV_per_atom": 0.03, "dimensions_of_bonding": 3, "is_polar": true, "nearest_neighbours_Å": {"Li–Bi": 2.97, "Na–Li": 3.13, "Rb–Na": 3.56}, "neighbours": {"Rb": "4 Na (1 at 3.56 and 3 at 4.12 Å), 4 Bi (3 at 3.88 and 1 at 3.91 Å) and 3 Li at 3.92 Å", "Na": "3 Li at 3.13 Å, 3 Bi at 3.15 Å and 4 Rb (1 at 3.56 and 3 at 4.12 Å)", "Li": "3 Bi at 2.97 Å, 3 Na at 3.13 Å and 3 Rb at 3.92 Å", "Bi": "3 Li at 2.97 Å, 3 Na at 3.15 Å and 4 Rb (3 at 3.88 and 1 at 3.91 Å)"}, "lowest_mixture_of_other_formulas": [{"formula": "NaLi2Bi", "space_group": "Fm-3m", "share_of_atoms": 0.5, "formation_energy_eV_per_atom": -0.6, "structure_is_from": "the Materials Project"}, {"formula": "Rb2NaBi", "space_group": "P6_3/mmc", "share_of_atoms": 0.5, "formation_energy_eV_per_atom": -0.506, "structure_is_from": "OQMD"}], "energy_above_that_mixture_meV_per_atom": 56}, "notes_on_the_results": {"notes": ["With a gap as narrow as this crystal's, r²SCAN+rVV10 can put the wrong valley lowest, as it does in Ge.", "No moments survive from a start with parallel spins.", "The band gap is indirect, from the zone-boundary point k = (0, 0, 1.5) to Γ. The least direct gap lies at Γ. Here k is in the reciprocal axes of the conventional cell.", "With spin–orbit coupling it has no gap, as the valence and conduction bands overlap by at least 0.04 eV."], "on_the_method": {"known_error": "On compounds with a large volume per atom in our tests, it missed measured formation enthalpies by 0.06 eV per atom and volumes by 1.7% on average. Its competing phases and elements may have used any of our builds. Put on one zero, their energies agreed within 0.13 meV per atom in nine of ten, but about one magnetic run in fifty ended in another state."}}, "run_times": {"relaxation_and_ground_state": ["The learned potential PET-MAD, first guess at the structure, which DFT may not use (4 atoms): 11 s on 4 vCPUs (AMD EPYC).", "r²SCAN+rVV10 single point, 4 runs (4 atoms): from 7 s (245 k-points, light settings) to 14 s (108 k-points, spin-polarised) on 4 vCPUs (Intel Xeon), summing to 41 s.", "r²SCAN+rVV10 relaxation (4 atoms, 245 k-points, 6 steps): 20 s on 4 vCPUs (Intel Xeon).", "r²SCAN+rVV10 relaxation (4 atoms, 1,568 k-points, 2 steps): 14 s on 16 vCPUs (Intel Xeon).", "r²SCAN+rVV10 single point with band energies, 2 runs (4 atoms, 320 k-points): 10 s (bands at 13 k-points) and 27 s (bands at 165 k-points) on 4 vCPUs (Intel Xeon).", "r²SCAN+rVV10+SOC single point with band energies (4 atoms, 196 k-points, bands at 8 k-points): 17 s on 4 vCPUs (Intel Xeon).", "r²SCAN+rVV10+SOC single point with density of states (4 atoms, 1,323 k-points): 28 s on 16 vCPUs (Intel Xeon).", "Together these used 20 vCPU-minutes."]}}